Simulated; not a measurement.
{"formula": "AcNpN3", "space_group": "R-3c", "property": "altermagnetism and spin splitting", "method": {"name": "r²SCAN", "program": "dft", "known_error": "Its classing of a given order agreed with a second analysis for all 137 antiferromagnets in our tests, and r²SCAN overstated the largest splitting by 40% in the one metal that we set against photoemission (Yang et al., arXiv:2405.12575)."}, "notes": ["In the calculated order, spins are opposed in all of the Np–Np pairs at 4.26 Å and in none at 6.00 Å. The real crystal's pattern can be another.", "The remaining notes are on the crystal's structure and ground state.", "A partly filled 5f shell has several states in r²SCAN, and a calculation can end in one that is up to 0.1 eV per atom above the lowest, with another gap and another ranking of the magnetic orders.", "The moments on neptunium are the spins alone, without the orbital moment, which opposes the spin and is usually as large or larger. The real moments on neptunium, and their order, may be quite different, or they may vanish.", "r²SCAN puts the filled 5f levels of neptunium too high and the empty ones too low, so the real gap may be much wider than r²SCAN's.", "With spin–orbit coupling a gap in r²SCAN is usually too narrow, so it needn't be nearer the real one than the gap without.", "r²SCAN can choose the wrong magnetic order, or give one to a crystal that really has none."], "structure": {"cell": {"a": 6.058, "c": 14.615}, "sites": [["Ac", "6a", 0, 0, 0.25], ["Np", "6b", 0, 0, 0], ["N", "18e", 0.4423, 0, 0.25]], "relaxed_in": "r²SCAN", "starting_structure": "a guess, made by putting other elements into another crystal's structure, and relaxing or resizing it with learned potentials"}, "values": {"is_altermagnet": true, "largest_spin_moment_within_a_sphere_μB": 1.24, "wave_type": "g", "mean_splitting_in_the_top_1_eV_of_filled_states_eV": 0.022, "mean_splitting_in_the_bottom_1_eV_of_empty_states_eV": 0.02, "largest_splitting_in_those_filled_states_eV": 0.152, "is_clearly_below_other_sorts_of_order": true, "best_other_order_less_best_altermagnet_meV_per_magnetic_atom": 17}, "ground_state": {"method": "r²SCAN", "program": "dft", "energy_above_hull_meV_per_atom": 0, "magnetic_order": "antiferromagnetic"}, "notes_on_the_results": {"notes": ["It is an altermagnet, of g-wave type. No translation or inversion takes one spin's atoms to the other's, but a twofold rotation does. So the two spins' bands are split, with a sign that changes across four surfaces through Γ. Of the orders that were searched, the best that isn't an altermagnet lies 18 meV per Np higher. That compares the best order of each sort on the structure and k-points of the search's rougher runs, and so leaves out what each gains by relaxing. An order that alternates from cell to cell is no altermagnet. For each of the 3 distinct ways to double the cell, the one that is most like this order was also run, with no atom moved from this order's own relaxed structure. The lowest of those, which alternates across the (012) planes, lies 17 meV per Np higher. The energy that is given for the best other order counts the lowest of the doubled cells too.", "The splittings leave out spin–orbit coupling, and are between each band and the same band of the other spin at its k-point. A mean splitting is over a mesh of 1,009 k-points that is skewed to keep off the planes where symmetry allows no splitting. The largest splitting found in the top 1 eV of the filled states is 0.15 eV, between −0.91 and −0.75 eV from the valence top, at a point near k = (0.35, 0.1, 0.01). Bands are paired in order of energy, which understates a splitting where they cross. Here k is in the reciprocal axes of the conventional cell."]}, "run_times": {"this_property": ["r²SCAN single point with band energies (10 atoms, 7×7×7 k-mesh, bands at 504 k-points, spin-polarised): 48 s on 16 vCPUs (AMD EPYC).", "r²SCAN single point, 2 runs (spin-polarised): 64 s (10 atoms, 128 k-points) and 1.7 min (20 atoms, 64 k-points) on 4 vCPUs (Intel Xeon).", "r²SCAN single point, 2 runs (20 atoms, 64 k-points, spin-polarised): 28 to 55 s each on 16 vCPUs.", "Together these used 46 vCPU-minutes."]}}